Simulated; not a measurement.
{"formula": "Cs2TeI6", "space_group": "Fm-3m", "property": "point defect", "of": {"defect": "Ba on Cs's site"}, "method": {"name": "DD-RSH-CAM supercell at one k-point, with the atoms held where r²SCAN+rVV10 left them after a search in PBEsol, and corrected for its size", "program": "VASP 6.6.1, with our DFT code for the band gap and the permittivities, and pydefect 0.10.1 for the correction", "known_error": "Seventeen donors' levels were 0.19 eV from measured ones on average, but the six deeper than 0.1 eV were 0.4 off and the worst 1.7."}, "notes": ["Charges from +1 to −1 were calculated, in a supercell of 54 atoms whose images lie 14.3 Å apart. There, at one mean-value k-point, away from Γ, VASP relaxed twelve defect structures with PBEsol, and then, with r²SCAN+rVV10, the best at each charge that the defect held. A relaxation stops, often at its first step in the second functional, once it is predicted to gain under 4 meV more in the first or 8 meV in the second, and that gain is counted. One that runs out of steps may have up to 50 meV left. The size correction (after Kumagai and Oba) uses a static permittivity of 9.0.", "VASP then ran DD-RSH-CAM on four of the defect's structures and on the perfect cell, with the atoms held. Those are the states that were stable in r²SCAN or might become so, and the hybrid hasn't tested any other charge. The valence-band top is the perfect cell's highest level, moved by r²SCAN's step from its k-point to the true top, and the gap of 2.3 eV is DD-RSH-CAM's by our DFT code. These values leave out spin–orbit coupling, which narrows the ground state's gap by 0.23 eV. DD-RSH-CAM's share of exact exchange falls from 100% at short range to 19% at long range, which is the inverse of the crystal's electronic permittivity, and is half way between at 0.4 Å.", "Only the nearest neighbours are listed, so longer bonds may be left out.", "The remaining notes are on the crystal's structure and ground state.", "The gap of a halide in r²SCAN+rVV10 is typically 25 to 35% too narrow, by our tests.", "With spin–orbit coupling a gap in r²SCAN+rVV10 is usually too narrow, so it needn't be nearer the real one than the gap without."], "caution": "Some of these results are doubtful; see the notes after them.", "structure": {"cell": {"a": 11.683}, "sites": [["Cs", "8c", 0.25, 0.25, 0.25], ["Te", "4a", 0, 0, 0], ["I", "24e", 0.252, 0, 0]], "relaxed_in": "r²SCAN+rVV10", "starting_structure": "a calculated one from the Materials Project"}, "values": {"host_band_gap_eV": 2.26, "stable_charges": null, "transition_levels": [{"charges": "+1/0", "above_valence_band_eV": null, "below_conduction_band_eV": null}, {"charges": "0/-1", "above_valence_band_eV": null, "below_conduction_band_eV": null}]}, "ground_state": {"method": "r²SCAN+rVV10", "program": "our DFT code", "energy_above_hull_meV_per_atom": 0, "magnetic_order": "none"}, "notes_on_the_results": {"notes": ["As the Fermi level rises through the gap, the defect's charge seems to go from +1 to 0, then −1. (+1/0) isn't settled: at a charge of 0, the study in r²SCAN, with self-interaction taken out, traps its electron, and the hybrid binds it less than that study does, and by under 0.6 eV if at all, on a structure from that study. Whatever that state's energy, the charges +1 and −1 cross 2.10 eV above the valence-band top and 0.16 eV below the conduction-band bottom, so the donor level is at least that deep. (0/−1) isn't settled: at a charge of 0, the study in r²SCAN, with self-interaction taken out, traps its electron, and the hybrid binds it less than that study does, and by under 0.6 eV if at all, on a structure from that study. The charge of −1 may not be stable at all, since the state at a charge of 0 may lie lower.", "Counting from the valence-band top, the study from r²SCAN+rVV10's energies, in HSE06's gap of 1.8 eV, has (+1/0) at 1.44 eV. That puts (+1/0) 0.33 eV below HSE06's conduction-band bottom. That study's energy at a charge of 0 isn't plain r²SCAN's, whose self-interaction tends to spread a carrier. The trapped electron's energy is taken from its orbital, as calculated in the same structure without that carrier.", "At a charge of +1, it has 9 I at 3.74 to 4.48 Å, where Cs had 12 I at 4.13 Å (of which 3 I are now 4.59 to 4.69 Å away), and lies 0.5 Å off the site. At a charge of −1, it has 8 I at 3.49 to 3.77 Å, where Cs had 12 I at 4.13 Å (of which 4 I are now 4.95 to 5.06 Å away), and lies 1.0 Å off the site.", "With self-interaction taken out, the study in r²SCAN traps an electron 0.33 eV from the conduction-band bottom, at a charge of 0. Methods can differ by half an eV or more on such a carrier, even on one structure.", "These further numbers aren't settled. A state at a charge of 0 isn't counted, since a carrier is bound less than in r²SCAN with its self-interaction taken out. If it is counted, then by DD-RSH-CAM's own states, at +1, 0 and −1, (+1/0) lies 0.27 eV below the conduction-band bottom, and (0/−1) lies 0.05 eV below the conduction-band bottom.", "No starting structure put a second electron into the first one's distortion, so a state with two may lie lower than any here, which would deepen its level or add one."]}, "run_times": {"this_property": ["Our DFT code, r²SCAN DFPT permittivity and Born charges with their ground state (9 atoms, 4×4×4 k-mesh, further k-points of its own for the field's response): 16 s on 16 vCPUs (Intel Xeon).", "Our DFT code, RPA@r²SCAN dielectric matrix at one q-point with its ground state (9 atoms, 1 k-point, 1,663 empty bands, 150 eV screening cutoff): 36 s on 16 vCPUs (Intel Xeon).", "Our DFT code, DD-RSH-CAM single point (9 atoms, 4×4×4 k-mesh): 68 s on 16 vCPUs (Intel Xeon).", "Our DFT code, DD-RSH-CAM's screened stand-in single point with band energies (9 atoms, 4×4×4 k-mesh, bands at 1 k-point): 86 s on 16 vCPUs (Intel Xeon).", "Our DFT code, r²SCAN single point, 2 runs (9 atoms): 7 s (3×3×3 k-mesh) and 9 s (5×5×5 k-mesh) on 4 vCPUs (Intel Xeon).", "Our DFT code, r²SCAN single point with band energies, 3 runs (9 atoms, 3×3×3 k-mesh): from 9 s (bands at 15 k-points) to 11 s (bands at 22 k-points) on 4 vCPUs (Intel Xeon), summing to 30 s.", "Our DFT code, HSE06 single point (9 atoms, 4×4×4 k-mesh): 51 s on 16 vCPUs (Intel Xeon).", "Our DFT code, r²SCAN single point with band energies (9 atoms, 4×4×4 k-mesh, bands at 4 k-points): 11 s on 4 vCPUs (Intel Xeon).", "Our DFT code, r²SCAN DFPT Γ-point phonons, permittivity and Born charges with their ground state (9 atoms, 4×4×4 k-mesh, further k-points of its own for the field's response): 54 s on 16 vCPUs (Intel Xeon).", "pydefect, finite-size charge corrections, 22 runs: 2 to 3 s each on 4 vCPUs, summing to 52 s.", "Its runs, timed or not, include those on the perfect crystal, and the semilocal search for the defect's structures."]}}